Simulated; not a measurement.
{"formula": "Pt5AgSi", "space_group": "P4/mmm", "property": "electric field gradients and quadrupole couplings", "method": {"name": "r²SCAN", "program": "dft", "known_error": "These runs use's own PAW data, which differ from the ground state's."}, "notes": ["The gradients are for atoms at rest. Vzz is the tensor's principal value of largest size. A site's number counts its element's sites in the structure's order.", "Spin–orbit coupling is left out, which can move the gradients at and beside Pt. In our tests it moved some heavy elements' by next to nothing, and Bi's in Bi₂Se₃ by over half."], "caution": "Some of these results are doubtful; see the notes after them.", "structure": {"cell": {"a": 3.925, "c": 7.103}, "sites": [["Pt", "1a", 0, 0, 0], ["Pt", "4i", 0, 0.5, 0.2958], ["Ag", "1c", 0.5, 0.5, 0], ["Si", "1b", 0, 0, 0.5]], "relaxed_in": "r²SCAN", "starting_structure": "a calculated one from the Materials Project"}, "values": {"sites": {"Pt1": {"Vzz_1e21_V_per_m2": 0.36, "asymmetry": 0.0, "Vzz_axis": "along c"}, "Pt2": {"Vzz_1e21_V_per_m2": -1.63, "asymmetry": 0.12, "Vzz_axis": "at right angles to c"}, "Ag": {"Vzz_1e21_V_per_m2": 1.47, "asymmetry": 0.0}, "Si": {"Vzz_1e21_V_per_m2": 0.16, "asymmetry": 0.0}}}, "ground_state": {"method": "r²SCAN", "program": "dft", "energy_above_hull_meV_per_atom": 52, "magnetic_order": "none"}, "notes_on_the_results": {"notes": ["By Löwdin's projections in the DFT code, Pt1's d orbitals hold 9.17 electrons, and dxy + dx²−y² − (dxz + dyz)/2 − dz² is +0.06, with z along the axis of Vzz; Pt2's d orbitals hold 9.04 electrons, and dxy + dx²−y² − (dxz + dyz)/2 − dz² is +0.15, with z along the axis of Vzz. These counts move charge from anions to cations, so they compare only between sites with like neighbours, and to about 0.03 electron. A positive imbalance makes Vzz more positive, but uneven p orbitals, which aren't counted, often outweigh it.", "The gradient at Pt1 and Pt2 is what is left of large parts that cancel.", "At Ag and Si, a coarser mesh of k-points may change the gradient by up to a quarter, or by 0.04 × 10²¹ V/m² where it is small.", "We haven't compared a gradient at Pt1 and Pt2 with measurement, so the known error doesn't cover it."]}, "run_times": {"this_property": ["r²SCAN single point with electric field gradients (7 atoms, 3,584 k-points): 2.7 min on 4 vCPUs (Intel Xeon).", "r²SCAN single point with electric field gradients on a coarser k-mesh as a check (7 atoms, 1,690 k-points): 66 s on 4 vCPUs (Intel Xeon).", "r²SCAN single point (7 atoms, 810 k-points): 16 s on 4 vCPUs (AMD EPYC).", "Together these used 16 vCPU-minutes."]}}